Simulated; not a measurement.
{"material": "amorphous Si₆₆Ca₃₄ oxide", "nominal_atomic_percent": {"Ca": 12.78, "O": 62.41, "Si": 24.81}, "how_its_cells_were_made": "The learned potential PET-MAD-S 1.6 cooled 6 melts of about 101 atoms (starting temperature 3600 to 4000 K) at 80 to 89 K/ps, with its pressure corrected to DFT's, to 45% of their starting temperature, and then to 300 K in a few ps. VASP, in r²SCAN+rVV10 without spin, then relaxed each glass's atoms and volume at 0 K. Springs kept the hot anions from pairing. So fast a quench leaves more disorder than a real glass has, and the composition may really crystallise or unmix.", "cell": "Number 5 of 6. One cell's values scatter about the glass's.", "atoms_in_the_cell": {"Ca": 13, "O": 63, "Si": 25}, "structure": {"method": "A learned potential's quench, last relaxed in r²SCAN+rVV10 by our DFT code.", "cubic_cell_side_angstrom": 11.055, "positions_angstrom": {"Ca": [[0.52, 3.77, 8.28], [9.46, 1.67, 0.58], [7.2, 10.89, 6.18], [5.91, 8.96, 3.02], [9.51, 8.92, 2.99], [3.76, 8.0, 0.36], [2.6, 0.13, 5.31], [1.48, 2.28, 1.88], [8.91, 5.07, 9.75], [5.06, 2.18, 3.93], [1.74, 4.13, 4.91], [4.48, 8.62, 6.9], [8.95, 3.95, 5.71]], "O": [[2.62, 4.03, 7.33], [10.66, 9.53, 7.29], [3.45, 2.36, 5.51], [7.77, 1.26, 9.88], [0.44, 7.46, 10.7], [4.28, 1.98, 8.02], [4.3, 5.62, 4.99], [8.85, 7.83, 0.08], [6.72, 8.58, 6.3], [2.19, 5.88, 0.63], [4.19, 0.02, 3.8], [4.43, 7.66, 9.36], [6.98, 5.87, 5.58], [4.31, 9.72, 1.56], [6.11, 11.05, 8.37], [5.63, 5.07, 9.56], [10.56, 3.32, 1.73], [6.04, 3.98, 3.09], [1.03, 0.27, 8.76], [9.74, 5.13, 7.55], [2.73, 4.11, 2.62], [6.24, 7.92, 0.89], [3.53, 6.71, 2.64], [6.95, 0.91, 4.2], [9.57, 2.91, 9.4], [9.74, 7.33, 8.79], [3.55, 10.58, 8.75], [0.08, 9.21, 1.59], [4.87, 3.0, 10.87], [9.51, 0.54, 8.17], [2.01, 10.87, 2.3], [10.32, 9.69, 9.85], [0.37, 0.72, 0.57], [9.05, 7.28, 6.16], [10.71, 4.68, 4.12], [7.9, 2.34, 7.25], [8.82, 0.01, 2.37], [7.89, 2.35, 2.19], [10.96, 2.83, 6.24], [5.31, 3.88, 6.54], [5.43, 0.46, 10.81], [0.51, 6.91, 6.83], [7.68, 7.86, 3.91], [0.23, 0.26, 5.56], [7.31, 9.71, 10.27], [5.26, 6.38, 7.37], [0.08, 4.94, 10.25], [10.8, 5.92, 1.7], [9.42, 1.86, 4.34], [4.64, 10.89, 6.39], [3.98, 1.39, 1.7], [4.59, 5.33, 0.9], [2.07, 6.82, 4.79], [2.3, 8.97, 6.36], [7.07, 4.3, 0.58], [8.58, 4.85, 2.67], [2.89, 1.36, 10.43], [7.02, 7.16, 9.44], [9.01, 10.09, 5.13], [0.17, 8.73, 4.88], [1.12, 2.04, 4.03], [2.03, 9.92, 10.86], [4.45, 8.21, 4.59]], "Si": [[5.55, 4.44, 11.04], [3.22, 5.35, 1.78], [1.3, 7.89, 5.77], [5.54, 6.6, 8.97], [8.66, 1.89, 8.57], [6.68, 0.06, 9.89], [4.61, 0.41, 7.86], [0.97, 10.38, 1.08], [7.34, 3.92, 2.23], [10.02, 6.7, 7.3], [8.27, 1.16, 3.33], [10.67, 10.55, 8.53], [10.45, 9.92, 5.72], [7.57, 7.5, 5.47], [10.14, 8.12, 10.16], [7.26, 8.14, 10.76], [2.32, 11.04, 9.72], [3.64, 10.91, 2.34], [5.5, 5.41, 6.07], [0.58, 5.97, 0.3], [4.32, 1.56, 0.12], [10.94, 1.79, 5.01], [3.85, 3.11, 6.88], [3.62, 6.92, 4.26], [10.23, 4.64, 2.6]]}}, "density": {"method": "The volume that VASP's r²SCAN+rVV10 gave after the learned potential's quench.", "known_error": "It was 4% from the measured density (root mean square) in 45 oxide glasses and dense films.", "g_per_cm3": 2.74}, "thermal_conductivity": {"method": "Calculated by the harmonic theory of Allen and Feldman, in r²SCAN+rVV10 without spin, by our plane-wave PAW DFT code. That relaxed the cell's atoms again at its volume, to 0.003 eV/Å, and found its force constants by perturbation theory, at 500 eV and Γ. They were interpolated to 4×4×4 wavevectors, with the long-ranged forces of the Born charges. A mode's diffusivity sums its couplings to the others by the heat flux, and we gave that sum's delta function a Gaussian's standard deviation of 1.3 meV, which is four spacings of the lower half of the modes. The modes have Bose–Einstein statistics, and the structure is frozen at every temperature. Anharmonicity, the long free paths of sound waves, any electrons' heat and a film's interfaces are left out.", "known_error": "It usually reads low, and it failed its check on films. For about 55 bulk oxide glasses at room temperature, it gave a median 0.8 of the measured value, and 0.65 to 1.1 for eight in ten. About a quarter of those were measured as diffusivities, which we multiplied by our own heat capacities. For 19 oxide and nitride films the median was 0.8 too, but that range was 0.5 to 1.6, and it predicted the changes between one laboratory's films no better than assuming none. In–Zn and In–Ga–Zn oxides read 0.45 to 0.75, and no oxide of Hf or Zr could be checked. Other temperatures are nearly unchecked, and the cold values can be much lower still, as Si₃N₄'s was at 100 K.", "cautions": ["Some of these results are doubtful; see the notes after them."], "at_300_k_w_per_m_k": 0.879, "along_x_y_and_z_at_300_k_w_per_m_k": [1.03, 0.8, 0.808], "by_temperature_w_per_m_k": {"100 K": 0.47, "150 K": 0.637, "200 K": 0.747, "250 K": 0.823, "300 K": 0.879, "400 K": 0.954, "500 K": 1.0, "600 K": 1.03}, "notes_on_the_results": {"cautions": ["In this cell, some interpolated modes away from Γ are imaginary, and are left out."]}}, "dielectric_response": {"method": "Perturbation theory in r²SCAN+rVV10 by our DFT code, on a shifted 2×2×2 mesh, with the ions' part from the harmonic modes at Γ. One soft mode can dominate that part in a cell.", "known_error": "These weren't themselves checked against measurements. In 356 oxide cells both constants were a median 2% above those of a method in VASP, whose static constant erred by about 25% against measured oxides. That one was 1.6 to 1.8 times too high for five of nine films with much La or Zr, and only 0.4 to 0.6 of the four highest measured constants, those of Nb₂O₅, SrTa₂O₆, LaLuO₃ and a bismuth borate.", "electronic_dielectric_constant": 2.58, "static_dielectric_constant": 8.72, "mean_born_charges_e": {"Ca": 2.36, "O": -1.74, "Si": 3.15}}, "run_times": ["r²SCAN+rVV10 relaxation, perturbation theory with a field and Allen–Feldman sums in our DFT code (101 atoms): 434 s on 16 vCPUs (AMD EPYC)."]}